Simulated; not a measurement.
{"material": "amorphous SiO₂/largely crystalline HfO₂ with an oxide layer of 75% Ga and 25% La", "family": "dipole layers between amorphous silica and largely crystalline hafnia", "design": {"dopant": "Ga", "codopant": "La", "share": 25}, "added_cations_1e14_per_cm2": {"Ga": 5.44, "La": 1.81}, "method": "Learned potentials made this structure. NEP89 quenched the two films, and PET-MAD relaxed them, and then, with every mass set to 25 u, melted the middle of the stack at 5000 K, held it at 3200 K for 4.5 ps, cooled it to 1400 K in 9 ps and then to 100 K, and relaxed it. r²SCAN at 500 eV (PAW, Γ point, dipole correction) then relaxed it for up to 12 steps, towards 0.12 eV/Å. Atoms tagged 0 stayed where the potentials put them, and those tagged 2 moved as one body. The undoped stacks' and crystalline oxides' values were calculated beforehand in the DFT code, with the same PAW files. A threshold shift is the vacuum step of a blank, which is the same stack with a layer of HfO₂, less this stack's.", "check_against_measurements": "This method missed its check: for six elements, differences between mean shifts were 0.32 V off, where 0.25 was allowed and predicting no change gives 0.44. That supports a large change's direction, and not its size. The other quantities are unchecked. No measured shift was compared for Ga.", "limits": "There is no silicon channel, gate metal or fixed charge, and the layer was put at the interface by hand. The potentials have no explicit long-range electrostatics. PET-MAD's energies favour large dipoles more than r²SCAN's do, so it probably exaggerates differences between layers. The slab's free faces can set its gap. The melt's height is fixed by an assumed volume for each oxide, which the added thickness mostly repeats.", "note": "This is one small glass. Its step scatters from glass to glass by 0.6 to 1.2 V, depending on the layer, so only the mean of many is a prediction. A state's shares are as the DFT code divides it among the atoms, and another division would give other shares.", "zero_of_the_shifts": "The blank only adds HfO₂ to HfO₂, which should shift nothing, yet its vacuum step lies 0.26 ± 0.05 V from that of the stack with no layer, for an unknown cause. So the zero of these shifts is unsure by about that much, and those from the blank were mostly more negative than the measured ones. This layer's mean shift is negative from the blank and positive from the stack with no layer, so the calculation doesn't show which way it moves a threshold.", "threshold_shift_of_all_cells_V": {"mean": -0.151, "standard_error": 0.07, "cells": 128, "mean_from_the_stack_with_no_layer": 0.114}, "r2SCAN": {"vacuum_step_hafnia_less_silica_eV": -0.964, "slab_gap_eV": 2.776, "highest_filled_state_shares": {"O": 0.94, "Si": 0.04, "Hf": 0.0, "Ga": 0.02, "La": 0.01}, "lowest_empty_state_shares": {"O": 0.4, "Si": 0.0, "Hf": 0.59, "Ga": 0.0, "La": 0.0}, "threshold_shift_V": 0.51, "largest_force_left_eV_per_angstrom": 0.077, "dopants": {"Ga": {"effective_coordination_number": 4.27, "oxygen_bond_angstrom": 1.88, "share_of_its_oxygens_on_Si": 0.41, "share_of_its_oxygens_on_Hf": 0.59}, "La": {"effective_coordination_number": 5.46, "oxygen_bond_angstrom": 2.448, "share_of_its_oxygens_on_Si": 0.45, "share_of_its_oxygens_on_Hf": 0.64}}, "Si_O_Si_bridges": 41, "oxygens_on_one_Si": 13, "O_O_bonds": 0}, "structure_from_the_learned_potentials": {"cell_angstrom": [10.5, 10.5, 29.0], "elements": "O O Si Si Si O O O Si O O Si O O Si O Si O Si Si O O O O O Si O Si O O O O Si O Si Si O O Si O O O O Si O O O O O O Si O O Si O O O O O O Si O Si O Si Si O O O Si Si O O O O O O O Hf O O Hf O Hf O Hf Hf O Hf O Hf Hf O O Hf O O O Hf O O O O O O Hf O O Hf O O Hf O O Hf O Hf O Hf O Hf Hf Hf O Hf O Hf O O O Hf O O O O O O O O O Hf O O Hf Ga O O La O Ga O O O Ga O La O Ga O O O Ga Ga O", "tags": "11100011100110011011101000011110000000100010011110101111001111101011100022111121112122111221121122212221122111211111211112212211121212112211111211111111111111111111", "positions_angstrom": [[5.249, 0.379, 11.075], [9.754, 0.84, 10.376], [1.428, 7.124, 11.04], [5.177, 0.056, 6.881], [10.236, 8.836, 7.267], [8.065, 0.122, 8.58], [2.484, 4.389, 13.851], [2.486, 0.61, 10.66], [7.207, 3.086, 10.721], [1.141, 4.42, 7.66], [4.697, 5.555, 5.7], [3.198, 5.786, 13.346], [7.222, 2.58, 12.217], [2.021, 5.082, 5.296], [1.091, 3.98, 6.094], [10.333, 7.16, 11.273], [5.16, 10.392, 12.655], [6.965, 6.523, 6.844], [9.103, 10.058, 9.687], [4.756, 4.03, 9.33], [1.434, 6.46, 9.538], [5.476, 10.496, 8.444], [8.319, 6.787, 9.311], [4.266, 1.364, 6.482], [8.49, 2.088, 6.851], [3.159, 6.142, 5.826], [2.283, 10.496, 5.51], [5.404, 1.049, 9.666], [2.386, 6.214, 11.989], [1.042, 2.658, 9.808], [3.107, 6.933, 14.452], [9.384, 10.019, 6.471], [2.674, 8.983, 6.024], [4.204, 9.258, 6.602], [2.622, 1.268, 6.494], [8.585, 3.684, 6.507], [8.774, 4.814, 7.688], [2.877, 6.382, 7.413], [2.31, 1.688, 9.519], [6.706, 0.15, 6.275], [2.934, 7.616, 5.142], [1.292, 8.655, 6.856], [0.954, 0.009, 12.805], [8.154, 0.487, 7.002], [1.854, 2.555, 5.916], [8.487, 9.001, 10.742], [3.264, 4.647, 9.33], [5.485, 1.096, 13.713], [5.879, 4.134, 10.5], [9.471, 7.399, 7.074], [0.941, 4.227, 14.44], [7.084, 4.106, 5.917], [7.998, 6.704, 12.031], [10.09, 2.407, 10.668], [6.664, 2.022, 9.58], [6.111, 9.156, 12.9], [10.009, 3.853, 5.661], [5.543, 4.683, 8.064], [3.537, 10.146, 12.836], [10.35, 4.966, 13.564], [8.771, 7.37, 10.799], [4.764, 5.305, 13.137], [2.186, 10.069, 11.917], [2.164, 1.002, 8.054], [5.874, 4.96, 14.288], [2.068, 5.464, 8.477], [10.392, 2.61, 12.192], [4.1, 2.286, 9.423], [0.904, 2.618, 14.642], [8.352, 6.4, 7.706], [6.032, 5.204, 6.59], [10.206, 9.215, 8.847], [9.287, 3.319, 22.213], [1.781, 10.18, 21.594], [9.824, 1.728, 20.418], [4.284, 1.001, 17.226], [9.222, 7.263, 14.658], [2.723, 8.029, 20.096], [3.224, 8.58, 22.043], [3.529, 3.504, 16.804], [7.611, 4.403, 20.331], [10.145, 6.685, 16.416], [9.866, 8.663, 23.858], [5.81, 3.728, 20.869], [1.812, 1.585, 23.519], [2.993, 1.543, 21.856], [5.851, 10.198, 17.144], [4.866, 5.736, 20.95], [7.33, 2.204, 14.234], [4.041, 3.362, 22.009], [8.598, 1.4, 22.009], [0.535, 0.188, 19.877], [10.304, 8.715, 16.807], [6.722, 4.736, 22.754], [5.96, 10.497, 20.714], [1.858, 0.401, 15.543], [9.678, 7.013, 21.972], [7.124, 7.726, 23.784], [5.849, 6.6, 22.833], [2.763, 8.379, 16.913], [9.792, 10.154, 21.718], [1.416, 3.535, 21.72], [1.893, 8.631, 23.673], [6.734, 1.931, 21.237], [8.754, 0.714, 13.85], [0.538, 6.906, 23.433], [1.635, 6.795, 21.734], [1.912, 1.788, 20.044], [8.734, 9.145, 18.38], [2.002, 3.883, 18.767], [1.804, 5.01, 23.742], [8.304, 1.961, 17.35], [4.836, 3.649, 19.081], [8.777, 3.328, 10.223], [8.324, 5.048, 18.448], [5.066, 9.039, 18.932], [8.631, 5.223, 21.974], [7.044, 3.524, 17.686], [0.388, 3.367, 19.827], [4.403, 1.224, 20.107], [0.549, 6.979, 19.815], [2.935, 5.156, 22.034], [0.424, 3.368, 23.414], [5.2, 8.893, 15.792], [8.294, 8.523, 22.379], [9.808, 1.403, 23.701], [3.468, 2.234, 18.587], [9.176, 6.995, 18.581], [9.689, 0.452, 18.189], [7.291, 10.316, 22.377], [5.997, 7.338, 19.832], [9.828, 5.194, 23.754], [7.468, 8.868, 20.095], [5.308, 8.371, 21.596], [7.326, 6.818, 21.367], [1.982, 10.332, 18.434], [3.854, 6.746, 23.094], [4.219, 0.004, 22.281], [8.718, 5.436, 16.571], [10.445, 8.812, 19.679], [5.345, 4.554, 17.101], [9.58, 3.37, 18.311], [7.395, 4.713, 13.821], [0.6, 10.253, 23.307], [8.798, 5.878, 13.475], [6.421, 6.01, 18.416], [7.517, 8.872, 16.924], [7.703, 9.094, 14.457], [10.1, 5.178, 20.279], [3.215, 8.914, 18.587], [1.03, 5.087, 15.888], [8.696, 2.698, 15.605], [1.138, 6.375, 18.067], [2.317, 5.053, 17.311], [5.684, 5.994, 15.535], [3.379, 1.808, 14.965], [2.006, 8.632, 11.17], [10.469, 1.375, 13.549], [7.022, 0.484, 18.734], [6.976, 0.908, 15.992], [3.89, 6.054, 17.322], [4.121, 7.414, 15.9], [1.384, 9.656, 16.676], [5.628, 3.519, 15.101]]}, "structure_after_r2SCAN": {"cell_angstrom": [10.5, 10.5, 29.0], "elements": "O O Si Si Si O O O Si O O Si O O Si O Si O Si Si O O O O O Si O Si O O O O Si O Si Si O O Si O O O O Si O O O O O O Si O O Si O O O O O O Si O Si O Si Si O O O Si Si O O O O O O O Hf O O Hf O Hf O Hf Hf O Hf O Hf Hf O O Hf O O O Hf O O O O O O Hf O O Hf O O Hf O O Hf O Hf O Hf O Hf Hf Hf O Hf O Hf O O O Hf O O O O O O O O O Hf O O Hf Ga O O La O Ga O O O Ga O La O Ga O O O Ga Ga O", "tags": "11100011100110011011101000011110000000100010011110101111001111101011100022111121112122111221121122212221122111211111211112212211121212112211111211111111111111111111", "positions_angstrom": [[4.974, 0.322, 11.051], [9.726, 0.85, 10.339], [1.17, 7.1, 10.902], [5.177, 0.056, 6.881], [10.236, 8.836, 7.267], [8.065, 0.122, 8.58], [1.929, 4.386, 13.787], [2.265, 0.567, 10.634], [7.164, 3.056, 10.758], [1.141, 4.42, 7.66], [4.697, 5.555, 5.7], [2.681, 5.745, 13.236], [7.115, 2.589, 12.258], [2.021, 5.082, 5.296], [1.091, 3.98, 6.094], [10.095, 7.12, 11.19], [4.745, 10.507, 12.66], [6.965, 6.523, 6.844], [9.089, 10.057, 9.68], [4.736, 4.045, 9.329], [1.266, 6.469, 9.403], [5.476, 10.496, 8.444], [8.179, 6.819, 9.259], [4.266, 1.364, 6.482], [8.49, 2.088, 6.851], [3.159, 6.142, 5.826], [2.283, 10.496, 5.51], [5.312, 1.022, 9.688], [2.005, 6.074, 11.815], [0.993, 2.697, 9.843], [2.483, 6.955, 14.252], [9.384, 10.019, 6.471], [2.674, 8.983, 6.024], [4.204, 9.258, 6.602], [2.622, 1.268, 6.494], [8.585, 3.684, 6.507], [8.774, 4.814, 7.688], [2.877, 6.382, 7.413], [2.217, 1.682, 9.528], [6.706, 0.15, 6.275], [2.934, 7.616, 5.142], [1.292, 8.655, 6.856], [0.498, -0.222, 12.596], [8.154, 0.487, 7.002], [1.854, 2.555, 5.916], [8.369, 9.031, 10.696], [3.254, 4.685, 9.352], [4.92, 1.353, 13.565], [5.866, 4.117, 10.487], [9.471, 7.399, 7.074], [0.36, 4.264, 14.349], [7.084, 4.106, 5.917], [7.654, 6.726, 11.874], [10.08, 2.372, 10.762], [6.625, 1.928, 9.693], [5.754, 9.363, 13.083], [10.009, 3.853, 5.661], [5.543, 4.683, 8.064], [3.142, 10.162, 12.829], [9.752, 4.832, 13.372], [8.555, 7.395, 10.745], [4.239, 5.281, 13.052], [1.847, 9.991, 11.836], [2.164, 1.002, 8.054], [5.302, 5.013, 14.256], [2.068, 5.464, 8.477], [10.466, 2.408, 12.289], [4.047, 2.291, 9.431], [0.374, 2.726, 14.802], [8.352, 6.4, 7.706], [6.032, 5.204, 6.59], [10.206, 9.215, 8.847], [8.432, 3.432, 22.065], [0.927, 10.293, 21.446], [9.023, 1.839, 20.301], [3.454, 1.136, 17.019], [8.752, 7.231, 14.495], [1.873, 8.162, 19.93], [2.369, 8.693, 21.894], [2.776, 3.644, 16.658], [6.773, 4.507, 20.2], [9.478, 6.747, 16.315], [9.011, 8.776, 23.709], [4.972, 3.839, 20.741], [0.957, 1.698, 23.371], [2.138, 1.656, 21.708], [5.037, 10.291, 16.996], [3.998, 5.853, 20.796], [6.854, 2.238, 14.216], [3.186, 3.475, 21.86], [7.744, 1.514, 21.86], [-0.295, 0.296, 19.707], [9.421, 8.829, 16.599], [5.868, 4.849, 22.605], [5.106, 10.636, 20.558], [0.906, 0.386, 15.116], [8.823, 7.126, 21.823], [6.27, 7.84, 23.636], [4.994, 6.713, 22.684], [1.804, 8.409, 16.697], [8.938, 10.268, 21.569], [0.562, 3.648, 21.571], [1.038, 8.744, 23.524], [5.872, 2.054, 21.122], [8.389, 0.766, 13.951], [-0.316, 7.019, 23.284], [0.781, 6.908, 21.586], [1.082, 1.886, 19.866], [7.917, 9.144, 18.281], [1.212, 3.988, 18.621], [0.95, 5.124, 23.594], [7.462, 2.035, 17.356], [4.023, 3.76, 18.946], [8.752, 3.305, 10.354], [7.534, 5.161, 18.34], [4.173, 9.138, 18.746], [7.777, 5.336, 21.825], [6.251, 3.653, 17.607], [-0.416, 3.478, 19.684], [3.546, 1.359, 19.969], [-0.269, 7.081, 19.705], [2.081, 5.269, 21.885], [-0.431, 3.481, 23.265], [4.237, 9.039, 15.758], [7.44, 8.636, 22.231], [8.953, 1.516, 23.552], [2.66, 2.353, 18.428], [8.399, 7.099, 18.49], [8.793, 0.499, 18.124], [6.437, 10.43, 22.228], [5.095, 7.451, 19.679], [8.974, 5.307, 23.606], [6.594, 8.973, 19.92], [4.454, 8.484, 21.447], [6.46, 6.936, 21.212], [1.11, 10.442, 18.173], [2.999, 6.86, 22.946], [3.365, 0.117, 22.132], [8.038, 5.531, 16.476], [9.65, 8.915, 19.557], [4.597, 4.672, 16.995], [8.746, 3.455, 18.238], [6.817, 4.788, 13.786], [-0.255, 10.366, 23.158], [8.269, 5.847, 13.348], [5.65, 6.137, 18.303], [6.657, 8.934, 16.85], [7.433, 9.196, 14.515], [9.266, 5.275, 20.149], [2.326, 8.982, 18.36], [0.386, 5.264, 15.714], [8.024, 2.795, 15.675], [0.374, 6.446, 17.989], [1.583, 5.168, 17.194], [5.0, 6.079, 15.456], [2.762, 1.956, 14.821], [1.836, 8.56, 11.057], [10.226, 1.152, 13.703], [6.064, 0.672, 18.655], [6.297, 0.948, 15.897], [3.131, 6.208, 17.224], [3.306, 7.496, 15.77], [0.531, 9.762, 16.428], [5.008, 3.599, 15.078]]}, "run_times": ["melt and quench of 2 cells with the learned potential PET-MAD, 64 runs (164 atoms): 2,254 to 5,695 s each on 4 vCPUs (AMD EPYC, Intel Xeon).", "r²SCAN relaxation, 128 runs (164 atoms): 129 to 1,368 s each on 16 vCPUs (AMD EPYC, Intel Xeon).", "HSE06 single point, 4 runs (164 atoms): 398 to 776 s each on 16 vCPUs (AMD EPYC)."]}